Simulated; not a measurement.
{"property": "formation energy and charge levels of a defect in a 2D semiconductor or insulator", "host": "monolayer HfSe₂ (1T)", "formula": "HfSe2", "defect": "Ti on a site of Hf beside a vacancy on a site of Se", "symbol": "Ti_Hf–v_Se", "series": ["Atoms on a site of Hf, beside a vacancy on a site of Se, in monolayer HfSe₂, with what is put in changing", "Monolayers with Ti on the site of a cation beside a vacancy on the site of an anion, with the host changing"], "method": "Plane-wave PAW DFT in our DFT code, on a free-standing monolayer that repeats only in its plane, with no symmetry and no vibrations. r²SCAN+rVV10 made 66 rough relaxations in a cell of 36 sites at one k-point, from different sites, remade bonds, random moves and net spins, and from the lowest neutral shapes among 120 relaxations in a learned potential. The search had no starts from the learned potential PET-MAD. In 3,051 other cases its starts gave a neutral form over 0.1 eV (4% of a typical gap) below the other first starts' in 1.0%, and such a form of another defect in 2.4%. That test covered only neutral states. r²SCAN+rVV10 relaxed the lowest few at each charge in the main cell of 108 sites at Γ, and HSE06, which has no dispersion here, relaxed the lowest few of those, and each charge's shape at the next. r²SCAN+rVV10 also tried HSE06's lowest. rev-vdW-DF2 relaxed only r²SCAN+rVV10's lowest, or failing that HSE06's. Each of these three functionals has its own lattice, which is held. Forces were brought under 0.025 eV/Å. The charges from −2 to +2 were tried. The screened hybrid is a single point on HSE06's structure. It is r²SCAN with a share of exact exchange that follows the sheet's calculated screening, from 8% at short range to 100% at long range. Spin–orbit coupling is only in the values that name it, which are single points with any moment along the normal. Each listed charge's lowest state in the main cell was tested by our DFT code's search for lower electronic states. A charged cell is corrected to a lone defect by our own form of the dielectric-slab correction (after Komsa and others, Phys. Rev. X 4, 031044), with r²SCAN+rVV10's static polarisabilities and the far atoms' potentials.", "lab_check_and_known_error": "This kind missed its lab check for levels, sites and ionisation energies, and passed it for the type of doping. The levels were measured by tunnelling in Mo and W dichalcogenides on substrates, while these sheets are free, and are themselves uncertain by 0.1 to 0.35 eV. With spin–orbit shifts added, HSE06's one-electron levels missed 21 measured depths by 0.30 eV on average (14% of the gap, against a mark of 10%), mostly by being shallower, and ordered 87% of clearly different pairs rightly. Its charge transition levels missed 12 by 0.29 eV (15%), the screened hybrid's by 0.27 (14%), and both ordered only 55% rightly. HSE06 had the measured type of doping in 24 of 26 cases, and the site, shape or spin in 10 of 14, some of them measured on thicker crystals, and two hosts' ionisation energies missed by 3% on average. Before doubtful measurements were set aside those were 25 of 29, 10 of 15 and, for three hosts, 6%. No formation energy was checked against a measurement. In r²SCAN+rVV10, and mostly in Mo and W dichalcogenides, a cell about twice as large moved formation energies and levels by 0.02 eV on average (under 1% of the mean energy or gap), though a shallow carrier's can move by 0.2. In that functional VASP repeated 49 formation energies to 0.02 eV on average (0.7% of their mean size), and 99 levels to under 0.01 eV (0.3% of the gap). In 59 cases from across this kind, a search with three times the starts found an HSE06 state that was over 0.1 eV lower (4% of a typical gap) at 10 of 195 charges, by up to 0.85 eV, though at none in a Mo or W dichalcogenide.", "definitions": "A defect counts as named while its guests stay near their sites and no other atom leaves its own by most of a bond. Other defects of the same atoms, such as swaps, weren't searched in full. Charge transition levels are thermodynamic, between the lowest shapes and spins found at each charge, and include the weakly screened energy of charging a sheet in vacuum. Of the band gaps, only the screened hybrid's and G₀W₀'s have that energy too, so a level just beyond another method's edge (a negative depth) can be inside a free sheet's gap. The screened hybrid's depths can be a few tenths of an eV too large, as its gap is mostly wider than G₀W₀'s and lacks spin–orbit coupling. A substrate or a dielectric would narrow the gap, and make donors and acceptors shallower. A carrier spreads over the cell if its mean weight on the outer half of the atoms is over 60% of that on all. A charge that is only such a carrier isn't counted, and a method that doesn't hold a charge has no value for its levels. A defect that is positive at mid-gap acts as a donor, and one that is negative as an acceptor, while a neutral one may still be a deep trap. There two charges are given where a level lies within 0.1 eV, and a neutral defect's spread carrier counts as given up. The screening length is 2π times the in-plane polarisability. One-electron levels are Kohn–Sham eigenvalues above that method's valence band, aligned by the far atoms with no charge correction. They're among the ten bands on either side of the last filled one, less those that spread over the cell. Without spin or spin–orbit coupling each holds two electrons. HSE06's solid reservoirs have r²SCAN+rVV10's cells, which are scaled to its own minimum unless they hold layers, chains or molecules. In a limit that is rich in one of the host's elements, the monolayer sets the other's, and no further compound is considered. A method in which the monolayer is unstable against its elements has no such limits. Heights count from the bent sheet, and nearest atoms are in Å from the defect's middle, with z along the normal. Moments are Hirshfeld's. A small v is a vacancy.", "notes": ["Ti_Hf–v_Se(0) ended with other moments in rev-vdW-DF2 than it started with.", "At the charge -1, HSE06 didn't hold a further electron at the defect.", "At the charge -2, r²SCAN+rVV10 didn't hold a further electron at the defect."], "host_values": {"lattice_constants_Å": {"HSE06": [3.771], "r²SCAN+rVV10": [3.755], "rev-vdW-DF2": [3.75]}, "bonds_in_HSE06_Å": {"Hf–Se": [2.68]}, "band_gap_eV": {"HSE06": 1.36, "screened hybrid": 2.06, "r²SCAN+rVV10": 0.95, "rev-vdW-DF2": 0.57, "r²SCAN+rVV10 with spin–orbit coupling": 0.78, "G₀W₀ from r²SCAN, on HSE06's structure": 2.03}, "valence_band_from_the_vacuum_eV": {"HSE06": -6.14, "screened hybrid": -6.49, "r²SCAN+rVV10": -5.9, "rev-vdW-DF2": -5.69, "r²SCAN+rVV10 with spin–orbit coupling": -5.71}, "static_screening_length_in_r²SCAN+rVV10_Å": 133.8, "formation_energy_eV_per_formula_unit": {"HSE06": -4.65, "r²SCAN+rVV10": -4.4, "rev-vdW-DF2": -3.82}}, "formation_energy_when_neutral_eV": {"caution": "Some of these results are doubtful; see the notes after them.", "from hcp Ti, hcp Hf and solid Se (P3_121)": {"HSE06": 3.56, "r²SCAN+rVV10": 3.76, "rev-vdW-DF2": 3.11}, "on the two limits": "They are lower bounds, since a guest's own compounds with the host's elements may form first, which can raise them by several eV.", "Hf-rich, with Ti from hcp Ti": {"HSE06": 1.24, "r²SCAN+rVV10": 1.56, "rev-vdW-DF2": 1.2}, "Se-rich, with Ti from hcp Ti": {"HSE06": -1.09, "r²SCAN+rVV10": -0.64, "rev-vdW-DF2": -0.72}, "notes_on_the_results": {"caution": ["The defect overlaps its images, so this value depends on the cell's size. In r²SCAN+rVV10 it moves by +0.20 eV from Γ to the zone's boundary. In rev-vdW-DF2 a carrier spreads over the cell, unlike in HSE06."]}}, "energy_to_part_it_into_its_two_neutral_defects_eV": {"HSE06": 0.85, "r²SCAN+rVV10": 0.51, "rev-vdW-DF2": 0.35}, "charge_with_the_Fermi_level_at_mid_gap": {"HSE06": "+1", "screened hybrid": "+1", "r²SCAN+rVV10": "+1", "rev-vdW-DF2": "+1"}, "charges_stable_within_the_gap": {"HSE06": [2, 1, 0], "screened hybrid": [2, 1, 0]}, "charge_transition_levels": [{"transition": "(+2/+1)", "caution": "Some of these results are doubtful; see the notes after them.", "from_the_vacuum_eV": {"HSE06": -5.74, "screened hybrid": -5.66, "r²SCAN+rVV10": -5.54, "rev-vdW-DF2": -5.62, "r²SCAN+rVV10 with spin–orbit coupling": -5.53}, "above_the_valence_band_eV": {"HSE06": 0.4, "screened hybrid": 0.83, "r²SCAN+rVV10": 0.36, "rev-vdW-DF2": 0.07, "r²SCAN+rVV10 with spin–orbit coupling": 0.19}, "below_the_conduction_band_eV": {"HSE06": 0.96, "screened hybrid": 1.22, "r²SCAN+rVV10": 0.6, "rev-vdW-DF2": 0.49, "r²SCAN+rVV10 with spin–orbit coupling": 0.6}, "notes_on_the_results": {"caution": ["In rev-vdW-DF2 a carrier spreads over the cell, unlike in HSE06."]}}, {"transition": "(+1/0)", "caution": "Some of these results are doubtful; see the notes after them.", "from_the_vacuum_eV": {"HSE06": -5.05, "screened hybrid": -5.13, "r²SCAN+rVV10": -5.16, "rev-vdW-DF2": -5.3, "r²SCAN+rVV10 with spin–orbit coupling": -5.15}, "above_the_valence_band_eV": {"HSE06": 1.09, "screened hybrid": 1.37, "r²SCAN+rVV10": 0.74, "rev-vdW-DF2": 0.39, "r²SCAN+rVV10 with spin–orbit coupling": 0.57}, "below_the_conduction_band_eV": {"HSE06": 0.27, "screened hybrid": 0.69, "r²SCAN+rVV10": 0.21, "rev-vdW-DF2": 0.17, "r²SCAN+rVV10 with spin–orbit coupling": 0.21}, "notes_on_the_results": {"caution": ["In rev-vdW-DF2 a carrier spreads over the cell, unlike in HSE06."]}}], "agreement_of_the_methods": "HSE06, r²SCAN+rVV10 and rev-vdW-DF2 agree on the sign of the formation energy from the elements, and span 0.65 eV, or 17% of the largest. HSE06, screened hybrid, r²SCAN+rVV10 and rev-vdW-DF2 agree on its charge at mid-gap. From the vacuum, the 4 functionals' (+2/+1) levels span 0.20 eV, or 15% of HSE06's gap. From the vacuum, the 4 functionals' (+1/0) levels span 0.25 eV, or 18% of HSE06's gap.", "states": [{"charge": 2, "method": "HSE06", "net_spin_μB": 0, "structure": "One Ti lies 0.25 Å along the normal and 0.40 Å sideways from a site of Hf, with 5 Se at 2.35, 2.50 (×2) and 2.56 (×2) Å and 4 Hf at 3.55 (×2) and 3.78 (×2) Å. A site of Se is empty, and around it Hf–Hf is 4.31 Å, against 3.77 Å in the perfect sheet. The two sites are 2.68 Å apart. The sheet bends by 0.2 Å across the cell.", "Bader_charges_e": ["Ti +1.75"], "one_electron_levels_in_the_gap_eV": {"HSE06": [], "r²SCAN+rVV10 with spin–orbit coupling": []}, "charge_correction_eV": 1.73, "nearest_atoms": ["Ti 0.00 -1.29 -0.34", "Se 0.00 -3.20 -1.71", "Se 1.73 -1.91 1.36", "Se -1.73 -1.91 1.36", "Se -1.73 0.17 -1.54", "Se 1.73 0.17 -1.54", "Hf -2.16 2.52 -0.38", "Hf 2.16 2.52 -0.38", "Hf 1.94 -4.24 0.00", "Hf -1.94 -4.24 0.00", "Se -1.88 4.44 1.37", "Se 1.88 4.44 1.37", "Se 3.68 1.33 1.39", "Se -3.68 1.33 1.39", "Hf -3.75 -0.89 -0.12", "Hf 3.75 -0.90 -0.12", "Se 0.00 3.40 -1.65"]}, {"charge": 1, "method": "HSE06", "net_spin_μB": 1, "structure": "One Ti lies 0.16 Å along the normal and 0.31 Å sideways from a site of Hf, with 5 Se at 2.50, 2.54, 2.58 and 2.62 (×2) Å and 4 Hf at 3.47, 3.56 and 3.74 (×2) Å. A site of Se is empty, and around it Hf–Hf is 4.33 Å, against 3.77 Å in the perfect sheet. The two sites are 2.67 Å apart. The sheet bends by 0.2 Å across the cell.", "largest_moments_μB": ["Ti 0.86", "Hf 0.06"], "Bader_charges_e": ["Ti +1.63"], "one_electron_levels_in_the_gap_eV": {"HSE06": ["0.10: up, filled, 51% on Se, 38% on Ti, 12% on Hf"], "r²SCAN+rVV10 with spin–orbit coupling": ["0.47: filled"]}, "charge_correction_eV": 0.44, "nearest_atoms": ["Ti 0.00 -1.24 -0.26", "Se 1.79 -1.97 1.40", "Se 0.00 -3.28 -1.71", "Se -1.82 -2.01 1.46", "Se -1.77 0.15 -1.53", "Se 1.78 0.14 -1.60", "Hf -2.17 2.48 -0.38", "Hf 2.17 2.47 -0.43", "Hf -1.85 -4.17 -0.04", "Hf 1.89 -4.25 -0.05", "Se 1.89 4.39 1.35", "Se -1.87 4.40 1.38", "Se -3.69 1.32 1.42", "Se 3.69 1.30 1.37", "Hf 3.71 -0.93 -0.14", "Hf -3.73 -0.95 -0.05", "Se -0.01 3.36 -1.65"]}, {"charge": 0, "method": "HSE06", "net_spin_μB": 2, "structure": "One Ti lies 0.12 Å along the normal and 0.37 Å sideways from a site of Hf, with 5 Se at 2.57, 2.62 (×2) and 2.67 (×2) Å and 4 Hf at 3.38 (×2) and 3.70 (×2) Å. A site of Se is empty, and around it Hf–Hf is 4.34 Å, against 3.77 Å in the perfect sheet. The two sites are 2.68 Å apart. The sheet bends by 0.1 Å across the cell.", "largest_moments_μB": ["Ti 1.36", "Hf 0.13", "Hf 0.13", "Se 0.05"], "Bader_charges_e": ["Ti +1.47"], "one_electron_levels_in_the_gap_eV": {"HSE06": ["0.53: up, filled, 55% on Ti, 28% on Se, 17% on Hf", "0.70: up, filled, 49% on Ti, 27% on Se, 23% on Hf"], "r²SCAN+rVV10 with spin–orbit coupling": ["0.57: filled", "0.61: filled"]}, "nearest_atoms": ["Ti 0.00 -1.28 -0.21", "Se 0.00 -3.32 -1.77", "Se 1.78 0.18 -1.56", "Se -1.78 0.18 -1.56", "Se 1.86 -1.99 1.48", "Se -1.86 -2.00 1.49", "Hf 2.17 2.49 -0.41", "Hf -2.17 2.49 -0.41", "Hf 1.82 -4.12 -0.07", "Hf -1.82 -4.12 -0.07", "Se -1.88 4.42 1.37", "Se 1.88 4.42 1.37", "Hf -3.67 -0.92 -0.07", "Hf 3.68 -0.92 -0.07", "Se -3.69 1.35 1.40", "Se 3.69 1.35 1.40", "Se 0.00 3.39 -1.65"], "next_states_found": [{"higher_by_eV": {"HSE06": 0.06}, "net_spin_μB": 2, "structure": "One Ti lies 0.17 Å along the normal and 0.32 Å sideways from a site of Hf, with 5 Se at 2.50, 2.55, 2.58 and 2.62 (×2) Å and 4 Hf at 3.46, 3.56 and 3.74 (×2) Å. A site of Se is empty, and around it Hf–Hf is 4.35 Å, against 3.77 Å in the perfect sheet. The two sites are 2.68 Å apart. The sheet bends by 0.2 Å across the cell."}]}], "run_times": ["r²SCAN+rVV10 single point in our DFT code (36 atoms): 17 s on 4 vCPUs (AMD EPYC).", "r²SCAN+rVV10 rough relaxations of the search, up to eight in turn, in our DFT code, 14 runs (35 atoms): 69 to 1,904 s each on 4 vCPUs (AMD EPYC 9755).", "relaxations with a learned potential, and not DFT (35 atoms): 4 s on one shared H100.", "r²SCAN+rVV10 single point in our DFT code, 5 runs (107 to 108 atoms): 53 to 356 s each on 16 vCPUs (AMD EPYC, AMD EPYC 9755).", "r²SCAN+rVV10 relaxation in our DFT code, 8 runs (107 atoms): 236 to 887 s each on 16 vCPUs (AMD EPYC 9755).", "HSE06 single point in our DFT code (108 atoms): 14 s on one H200.", "HSE06 relaxation in our DFT code, 6 runs (107 atoms): 21 to 56 s each on one H100.", "HSE06 search for a lower electronic state in our DFT code, 3 runs (107 atoms): 67 to 79 s each on one H100.", "r²SCAN+rVV10 search for a lower electronic state in our DFT code, 4 runs (107 atoms): 515 to 2,121 s each on 16 vCPUs (AMD EPYC 9755, Intel Xeon 6975P-C).", "screened hybrid single point in our DFT code (108 atoms): 35 s on one H200.", "screened hybrid single point with a search for a lower electronic state in our DFT code, 3 runs (107 atoms): 64 to 211 s each on one H100.", "rev-vdW-DF2 single point in our DFT code (108 atoms): 38 s on 16 vCPUs (AMD EPYC).", "rev-vdW-DF2 relaxation with a search for a lower electronic state in our DFT code, 3 runs (107 atoms): 178 to 758 s each on 16 vCPUs (AMD EPYC 9755).", "r²SCAN+rVV10 spin–orbit single point in our DFT code (108 atoms): 21 s on one H100.", "r²SCAN+rVV10 spin–orbit single point with a search for a lower electronic state in our DFT code, 3 runs (107 atoms): 26 to 86 s each on one H100."]}